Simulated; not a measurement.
{"formula": "NdCo2Ge2", "space_group": "I4/mmm", "property": "altermagnetism and spin splitting", "method": {"name": "r²SCAN", "program": "our DFT code", "known_error": "Its classing of a given order agreed with a second analysis for all 137 antiferromagnets in our tests, so it is as sure as the calculated order and structure."}, "notes": ["In the calculated order, spins are opposed in half of the Co–Co pairs at 2.89 Å and in all at 4.09 Å. The real crystal's pattern can be another.", "The class leaves out the moments of the 4f electrons that are held in the core, and so holds only while those have no order of their own.", "The remaining notes are on the crystal's structure and ground state.", "Nd is calculated as trivalent, with its 4f electrons held in the core, so their moment and levels are left out. Its PAW file is pslibrary's, regenerated with an added f projector that was set by agreement with VASP.", "r²SCAN can give a metal moments that are too large, or that the real one lacks, and can choose the wrong order."], "caution": "The crystal's structure or ground state is in some doubt; see the notes after the results.", "values": {"is_altermagnet_without_4f_moments": false, "largest_spin_moment_within_a_sphere_without_4f_moments_μB": 1.09}, "structure": {"cell": {"a": 4.087, "c": 9.97}, "sites": [["Nd", "2a", 0, 0, 0], ["Co", "4d", 0, 0.5, 0.25], ["Ge", "4e", 0, 0, 0.3656]], "relaxed_in": "r²SCAN", "starting_structure": "a calculated one from the Materials Project"}, "ground_state": {"method": "r²SCAN", "program": "our DFT code", "energy_above_hull_meV_per_atom": 0, "magnetic_order_without_4f_moments": "antiferromagnetic"}, "notes_on_the_results": {"notes": ["It isn't an altermagnet, since a translation takes one spin's atoms to the other's, which makes the two spins' bands the same at every k-point. None of the orders that were searched is one.", "The remaining notes are on the crystal's structure and ground state.", "In its magnetic order, a distortion strains the crystal by up to 1.1%, which is averaged out in the structure that is given."]}}